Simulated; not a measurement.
{"material": "amorphous Si₅₁Ca₄₉ oxynitride with 39% N", "family": "silicate glasses and oxynitrides", "design": {"base": "Si", "second": "Ca", "second_percent": 49, "third": null, "third_percent": 0, "fourth": null, "fourth_percent": 0, "nitrogen": 39}, "nominal_atomic_percent": {"Ca": 21.65, "N": 21.77, "O": 34.05, "Si": 22.53}, "method": "One cell of this glass, which learned potentials quenched from the melt and DFT then relaxed. One cell's values scatter about the glass's. Springs kept the hot anions from pairing. So fast a quench leaves more disorder than a real glass has, and the composition may really crystallise or unmix. VASP then calculated the cells in r²SCAN+rVV10 at one k-point, without spin. A cell counts as relaxed if no force is over 0.15 eV/Å. A learned potential proposes how the ions follow a strain or a field, and directions in which it slides are pinned. That can leave one cell's modulus a fifth too high. The moduli are Voigt's averages, an upper bound. Neighbours are counted within 1.32 times the cation's usual distance to its three nearest anions, and their means are over the cations. The mean bond length averages each kind of bond's median. The formation energy is from the elements' crystals and molecules, whose runs had their own cutoff and k-meshes, with no correction. The electrons' responses are plain r²SCAN's. The spectrum is of independent electrons on a finer mesh, with the empty bands raised by HSE06's shift. Tauc's line is fitted where α is 30,000 to 200,000 per cm, and no gap is given where it ends well below the cells' lowest transitions. The index is at 633 nm, from ε∞ in a finite field, with that spectrum's dispersion.", "check_against_measurements": {"summary": "Against measurements on dense films and bulk glasses of oxides and oxynitrides, this method's mean error, and its root-mean-square error in a change, were: density 1% low and 5% (45 cases); Young's modulus 18% low and 21% (29 cases); index 1% high and 3% (34 cases); dielectric constant κ 3% low and 37% (76 cases); Tauc gap 13% low and 23% (31 cases, and 1 with no value). Over amorphous materials of all sorts, they were 1% high and 2% for 50 bond lengths, and 1% high and 13% for 53 coordination numbers. No formation energy or thermal conductivity was compared.", "properties": {"density": {"bar": "met", "least_change_taken_as_resolved": "12%"}, "Young's modulus": {"bar": "missed, with an error in a change of 21% (23% among films), against a bar of 11% and 64% for predicting no change", "least_change_taken_as_resolved": "26%"}, "refractive index": {"bar": "missed, with an error in a change of 4.1% among films, against a bar of 3.5% and 19% for predicting no change", "least_change_taken_as_resolved": "7%"}, "dielectric constant κ": {"bar": "missed, with an error in a change of 37% (45% among films), against a bar of 15% and 90% for predicting no change", "least_change_taken_as_resolved": "45%"}, "Tauc gap": {"bar": "missed, with an error in a change of 23%, against a bar of 9% and 39% for predicting no change", "least_change_taken_as_resolved": "26%"}, "mean bond length": {"bar": "missed, with an error in a change of 2.7% among films, against a bar of 2% and 22% for predicting no change", "least_change_taken_as_resolved": "4%"}, "mean coordination number": {"bar": "missed, with an error in a change of 13% (15% among films), against a bar of 10% and 69% for predicting no change", "least_change_taken_as_resolved": "17%"}}}, "atoms_in_the_cell": {"Ca": 21, "N": 22, "O": 34, "Si": 23}, "density_g_per_cm3": 2.975, "youngs_modulus_gpa": 103.859, "mean_coordination": 5.023, "mean_bond_length_angstrom": 2.136, "formation_energy_ev_per_atom": -2.457, "bulk_modulus_gpa": 81.531, "shear_modulus_gpa": 40.328, "failures": [], "structure_from_the_learned_potential": {"cubic_cell_side_angstrom": 10.947, "positions_angstrom": {"Ca": [[4.794, 10.68, 0.855], [9.014, 0.307, 2.912], [3.476, 0.36, 7.772], [1.421, 4.778, 0.664], [6.007, 8.226, 5.713], [1.421, 6.36, 4.036], [0.887, 10.754, 0.099], [7.767, 6.009, 3.301], [8.951, 2.024, 8.086], [1.269, 2.271, 2.877], [10.87, 5.772, 8.333], [5.021, 5.763, 0.899], [5.065, 4.389, 5.238], [9.265, 8.392, 5.678], [3.834, 2.715, 10.248], [9.88, 7.456, 0.74], [6.417, 7.6, 8.812], [6.251, 0.549, 5.622], [1.906, 3.495, 6.764], [0.18, 0.438, 5.998], [7.088, 2.574, 1.607]], "N": [[8.979, 5.022, 1.581], [4.039, 9.798, 5.819], [1.537, 9.928, 7.41], [3.794, 9.101, 2.916], [1.81, 9.881, 4.658], [9.773, 10.417, 7.864], [9.21, 4.103, 4.229], [6.98, 5.319, 8.135], [7.095, 0.523, 7.947], [0.985, 8.299, 2.519], [4.301, 6.706, 4.73], [3.516, 3.275, 3.764], [4.634, 0.566, 9.664], [7.101, 10.208, 1.576], [7.835, 9.406, 9.847], [2.786, 8.893, 0.26], [3.446, 5.225, 7.042], [9.51, 0.37, 0.39], [1.944, 4.41, 9.331], [9.809, 2.415, 2.151], [0.66, 2.344, 10.898], [4.645, 5.21, 9.66]], "O": [[5.941, 7.574, 2.625], [10.217, 9.908, 4.245], [6.972, 4.694, 10.75], [3.341, 6.84, 2.154], [3.9, 0.663, 3.777], [8.432, 7.965, 2.39], [9.986, 6.604, 4.487], [0.99, 6.802, 0.107], [4.748, 7.546, 7.347], [10.593, 7.839, 7.435], [9.371, 5.79, 10.006], [2.178, 1.899, 8.638], [0.568, 8.884, 9.667], [5.733, 4.33, 2.587], [10.869, 3.154, 8.201], [0.638, 4.916, 5.675], [2.276, 7.57, 6.129], [2.583, 7.011, 9.04], [8.982, 3.083, 10.555], [1.873, 1.794, 5.194], [7.547, 8.851, 7.211], [4.875, 2.048, 1.511], [7.065, 6.105, 5.486], [6.01, 2.849, 9.097], [7.083, 1.06, 10.643], [0.831, 0.084, 2.42], [9.311, 1.811, 5.779], [7.413, 1.903, 3.951], [4.423, 2.013, 6.04], [7.318, 3.557, 6.038], [9.246, 5.227, 6.693], [7.105, 9.495, 4.182], [3.463, 4.123, 1.197], [0.519, 4.503, 2.741]], "Si": [[0.095, 9.261, 8.072], [6.123, 4.49, 9.264], [9.893, 4.039, 2.612], [7.955, 10.601, 0.103], [1.085, 2.903, 9.312], [3.203, 5.44, 8.757], [4.375, 3.378, 2.332], [8.353, 2.784, 4.941], [10.076, 5.2, 5.264], [8.657, 4.693, 10.908], [7.164, 8.916, 2.645], [8.107, 10.039, 8.251], [3.445, 1.931, 4.751], [2.537, 8.37, 1.837], [9.994, 2.015, 0.493], [1.834, 7.885, 10.207], [7.604, 5.117, 6.65], [6.138, 1.112, 9.252], [2.375, 9.213, 6.165], [3.455, 10.116, 4.249], [3.711, 6.757, 6.384], [0.668, 9.719, 3.399], [4.4, 7.513, 3.292]]}}, "structure_relaxed_by_dft": {"cubic_cell_side_angstrom": 10.931, "positions_angstrom": {"Ca": [[4.828, 10.734, 0.905], [8.909, 0.317, 2.929], [3.492, 0.329, 7.784], [1.417, 4.747, 0.649], [5.986, 8.23, 5.706], [1.449, 6.329, 4.033], [0.916, 10.745, 0.048], [7.677, 5.947, 3.284], [8.885, 2.065, 8.061], [1.291, 2.259, 2.846], [10.872, 5.796, 8.314], [4.993, 5.79, 0.873], [5.054, 4.385, 5.265], [9.234, 8.384, 5.585], [3.826, 2.717, 10.231], [9.926, 7.399, 0.89], [6.491, 7.59, 8.774], [6.247, 0.562, 5.619], [1.913, 3.465, 6.755], [0.164, 0.457, 5.994], [7.095, 2.63, 1.566]], "N": [[8.958, 5.005, 1.591], [4.028, 9.781, 5.813], [1.522, 9.916, 7.405], [3.779, 9.081, 2.913], [1.801, 9.874, 4.65], [9.754, 10.425, 7.851], [9.199, 4.095, 4.228], [6.97, 5.315, 8.123], [7.067, 0.525, 7.94], [0.964, 8.286, 2.508], [4.287, 6.682, 4.732], [3.522, 3.297, 3.773], [4.62, 0.589, 9.69], [7.103, 10.15, 1.562], [7.815, 9.393, 9.806], [2.761, 8.886, 0.246], [3.437, 5.207, 7.029], [9.508, 0.346, 0.397], [1.926, 4.378, 9.294], [9.798, 2.393, 2.165], [0.659, 2.337, 10.888], [4.619, 5.158, 9.647]], "O": [[5.923, 7.565, 2.632], [10.203, 9.949, 4.19], [6.961, 4.714, 10.738], [3.314, 6.822, 2.151], [3.902, 0.667, 3.768], [8.417, 7.921, 2.473], [10.023, 6.588, 4.477], [0.999, 6.773, 0.11], [4.754, 7.522, 7.346], [10.54, 7.838, 7.382], [9.39, 5.78, 10.001], [2.172, 1.854, 8.636], [0.546, 8.849, 9.638], [5.739, 4.377, 2.586], [10.842, 3.089, 8.172], [0.656, 4.878, 5.67], [2.264, 7.556, 6.128], [2.555, 6.977, 9.013], [8.958, 3.072, 10.567], [1.865, 1.795, 5.166], [7.547, 8.859, 7.163], [4.898, 2.08, 1.528], [7.093, 6.135, 5.484], [6.041, 2.841, 9.093], [7.073, 1.038, 10.651], [0.951, 0.079, 2.366], [9.23, 1.767, 5.756], [7.36, 1.941, 3.912], [4.41, 2.022, 6.04], [7.294, 3.567, 6.022], [9.249, 5.198, 6.691], [7.079, 9.519, 4.181], [3.461, 4.134, 1.202], [0.524, 4.493, 2.726]], "Si": [[0.072, 9.249, 8.046], [6.114, 4.483, 9.251], [9.881, 4.02, 2.614], [7.959, 10.559, 0.099], [1.075, 2.867, 9.292], [3.188, 5.412, 8.738], [4.384, 3.413, 2.344], [8.317, 2.788, 4.918], [10.077, 5.184, 5.257], [8.647, 4.695, 10.897], [7.145, 8.886, 2.658], [8.095, 10.038, 8.223], [3.442, 1.938, 4.737], [2.518, 8.359, 1.825], [9.981, 1.99, 0.509], [1.819, 7.867, 10.181], [7.604, 5.123, 6.645], [6.132, 1.11, 9.26], [2.357, 9.203, 6.154], [3.447, 10.104, 4.244], [3.701, 6.744, 6.386], [0.682, 9.728, 3.37], [4.376, 7.494, 3.295]]}}, "run_times": ["melt and quench on the learned potential PET-MAD-S 1.6 (with VASP's single points, to correct its pressure), 6 runs (99 to 102 atoms): 7,090 to 7,543 s each on 4 vCPUs (AMD EPYC).", "r²SCAN+rVV10 relaxation in VASP, 6 runs (99 to 102 atoms): 293 to 1,374 s each on 16 vCPUs (AMD EPYC, Intel Xeon).", "r²SCAN response to a field in VASP, 4 runs (99 to 102 atoms): 1,047 to 1,591 s each on 16 vCPUs (AMD EPYC, Intel Xeon).", "r²SCAN+rVV10 force constants in VASP, 4 runs (99 to 102 atoms): 675 to 1,406 s each on 16 vCPUs (AMD EPYC).", "r²SCAN+rVV10 elastic constants in VASP, 3 runs (99 to 102 atoms): 893 to 1,222 s each on 16 vCPUs (AMD EPYC, Intel Xeon).", "HSE06 levels in VASP, 4 runs (99 to 102 atoms): 169 to 337 s each on 16 vCPUs (AMD EPYC, Intel Xeon).", "r²SCAN optical spectrum in VASP, 4 runs (99 to 102 atoms): 598 to 802 s each on 16 vCPUs (AMD EPYC, Intel Xeon).", "r²SCAN+rVV10 elastic constants in VASP, with no result, 3 runs: 1,051 to 1,440 s each on 16 vCPUs (AMD EPYC, Intel Xeon)."]}